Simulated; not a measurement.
{"formula": "SrCaO2", "space_group": "I4_1/amd", "property": "orbital make-up of the electronic states", "method": {"name": "r²SCAN, with Löwdin's projections of the states", "program": "our DFT code", "known_error": "In our tests on 61 crystals, our DFT code and VASP agreed within 0.05 eV on a centre and 1 point on a share nine times in ten, but another choice of orbitals often changes a share by 10 to 60% of itself, and typically moves a centre by 0.1 eV, or by 0.3 for an early metal's d and 0.7 for a metal's p."}, "notes": ["Our DFT code projects the states on free atoms' orbitals, made orthogonal by Löwdin's method, and our own script averages over energy, so counts and shares are approximate.", "A shell's centre is the mean energy of the middle 80% of its filled states, over all its element's atoms, and its marks are the means around their 10% and 90% points. Its count includes its share of the bonds, so a formally empty shell has one too.", "What a shell has below the lowest energy that is counted, as in the 2s bands of N, O and F, is left out, so its count can be short.", "Energies are from the valence-band top, and states are counted down to −12 eV. A shell may have gaps between its marks, so its centre is a mean and needn't be a level. Weight in a distant band can pull a mark far out, and the centre too.", "The shares of the highest filled and the lowest empty state are means over any states that are degenerate with them. Those within 0.3 eV can differ, since a flatter band nearby can outweigh that state.", "The rest of the states lies in shells that aren't named, such as most elements' outer s, or in no orbital, as between the atoms. Most metals' empty p shells aren't projected on, so their neighbours' counts and shares take in part of that weight.", "The empty d shells of Sr and Ca are projected on for the shares, and not for the counts.", "The d shells of Sr and Ca are wide enough to take in part of the neighbours' states, so their weight in the filled states can be too high.", "The remaining notes are on the crystal's structure and ground state.", "The gap in r²SCAN is typically 20 to 30% too narrow, by our tests."], "caution": "The crystal's structure or ground state is in some doubt; see the notes after the results.", "structure": {"origin_choice": 2, "cell": {"a": 5, "c": 9.926}, "sites": [["Sr", "4a", 0, 0.75, 0.125], ["Ca", "4b", 0, 0.25, 0.375], ["O", "8e", 0, 0.25, 0.1351]], "relaxed_in": "r²SCAN", "starting_structure": "a calculated one from the Alexandria database"}, "values": {"filled_shells": {"O 2p": {"electrons_per_atom": 5.4, "centre_eV": -0.91, "lower_mark_eV": -1.7, "upper_mark_eV": -0.3}}, "shares_within_0.3_eV_of_the_valence_band_top_percent": {"O 2p": 91, "Ca 3d": 3, "Sr 4d": 2, "the rest": 4}, "shares_within_0.3_eV_of_the_conduction_band_bottom_percent": {"Sr 4d": 53, "Ca 3d": 45, "O 2p": 1, "the rest": 1}, "shares_of_the_highest_filled_state_percent": {"O 2p": 97, "the rest": 3}, "shares_of_the_lowest_empty_state_percent": {"Sr 4d": 51, "Ca 3d": 49}}, "ground_state": {"method": "r²SCAN", "program": "our DFT code", "energy_above_hull_meV_per_atom": 35, "magnetic_order": "none"}, "notes_on_the_results": {"notes": ["The remaining notes are on the crystal's structure and ground state.", "Another structure of this formula, one from Alexandria in space group R-3m, lies 6 meV per atom below the crystal."]}, "run_times": {"this_property": ["Our DFT code, r²SCAN single point with density of states, 2 runs (8 atoms, 6×6×6 k-mesh, 13×13×13 k-mesh for the density of states): 6 to 7 s each on 16 vCPUs (AMD EPYC).", "Of these, the runs added for the analysis of the shells (methods run: r²SCAN) used 96 vCPU-seconds.", "Of these, the runs added for the analysis of the band edges (methods run: r²SCAN) used 1.9 vCPU-minutes.", "A calculation may also rest on runs that weren't added for it."]}}